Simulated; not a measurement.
{"formula": "Cs4(O2)3", "space_group": "P1", "property": "relaxed structure and formation energy", "method": {"name": "r²SCAN", "program": "dft", "known_error": "On oxides and halides in our tests, it missed measured formation enthalpies by 0.07 eV per atom and volumes by 1% on average. Its competing phases and elements may have used any of our builds. Put on one zero, their energies agreed within 0.13 meV per atom in nine of ten, but about one magnetic run in fifty ended in another state."}, "notes": ["A learned potential took the relaxation's first steps, and DFT finished it. No distortion of lower symmetry was looked for, except any that an order of spins or orbitals brings, so the crystal may be unstable against one.", "The hull is built from a list of measured and predicted phases of these elements, in the same method. Most of those were relaxed by a learned potential and then loosely by DFT, which in a few left the potential's cell as it was.", "The formula unit of a net moment is Cs₂O₃.", "The states at the Fermi level are averaged over about 0.1 eV.", "A label such as Cs1 counts that element's sites, in the structure's order.", "The formation energy is relative to bcc Cs and O₂ molecules.", "r²SCAN can give a metal moments that are too large, or that the real one lacks, and can choose the wrong order."], "caution": "Some of these results are doubtful; see the notes after them.", "structure": {"cell": {"a": 8.321, "b": 8.47, "c": 8.507, "alpha": 109.19, "beta": 109.6, "gamma": 108.74}, "sites": [["Cs", "1a", 0, 0, 0], ["Cs", "1a", 0.0087, 0.5066, 0.0055], ["Cs", "1a", 0.1073, 0.3999, 0.4907], ["Cs", "1a", 0.3866, 0.292, 0.8837], ["Cs", "1a", 0.4939, 0.9007, 0.0892], ["Cs", "1a", 0.5121, 0.9144, 0.602], ["Cs", "1a", 0.6183, 0.4088, 0.5049], ["Cs", "1a", 0.8894, 0.7895, 0.3865], ["O", "1a", 0.0534, 0.7126, 0.7275], ["O", "1a", 0.1896, 0.8842, 0.7617], ["O", "1a", 0.2286, 0.9232, 0.2885], ["O", "1a", 0.2565, 0.0843, 0.43], ["O", "1a", 0.2953, 0.4145, 0.2233], ["O", "1a", 0.4393, 0.5796, 0.2582], ["O", "1a", 0.5388, 0.6465, 0.7845], ["O", "1a", 0.6796, 0.6428, 0.9246], ["O", "1a", 0.7354, 0.1968, 0.0254], ["O", "1a", 0.7604, 0.3493, 0.1752], ["O", "1a", 0.7935, 0.1188, 0.5004], ["O", "1a", 0.9428, 0.1694, 0.6735]], "relaxed_in": "r²SCAN", "before_relaxation": {"source": "a calculated one from the Materials Project", "space_group": "I-43d", "cell": {"a": 9.886}, "sites": [["Cs", "16c", 0.0509, 0.0509, 0.0509], ["O", "24d", 0.3043, 0, 0.25]]}}, "values": {"formation_energy_eV_per_atom": -1.032, "energy_above_hull_meV_per_atom": 0, "cohesive_energy_eV_per_atom": 3.01, "band_gap_eV": 0.0, "states_at_fermi_level_per_eV_per_atom": 0.74, "unenhanced_sommerfeld_coefficient_mJ_per_K2_per_mol_of_atoms": 1.74, "density_g_per_cm3": 4.47, "volume_Å3_per_atom": 23.32, "magnetic_order": "ferromagnetic", "kind_of_order_is_decided_in_this_method": false, "net_moment_μB_per_formula_unit": 1.0, "dimensions_of_bonding": 3, "is_polar": true, "nearest_neighbours_Å": {"O–O": 1.38, "Cs–O": 2.92}, "neighbours": {"Cs1, Cs4 and Cs8": "9 O at 2.92 to 3.49 Å", "Cs2, Cs6 and Cs7": "8 O at 2.95 to 3.41 Å [more O from 3.64 Å]", "Cs3": "7 O at 2.96 to 3.26 Å [1 more O at 3.48 Å]", "Cs5": "9 O at 2.97 to 3.45 Å", "O1, O4, O6, O7, O8, O10 and O12": "1 O at 1.38 to 1.39 Å and 6 Cs at 2.99 to 3.49 Å", "O2, O3, O5, O9 and O11": "1 O at 1.38 to 1.39 Å and 5 Cs at 2.92 to 3.37 Å"}, "shortest_distances_of_other_pairs_Å": {"Cs–Cs": 3.93}, "lowest_mixture_of_other_formulas": [{"formula": "CsO2", "space_group": "C2/c", "share_of_atoms": 0.6, "formation_energy_eV_per_atom": -0.957, "structure_is_from": "our own calculations"}, {"formula": "Cs2O2", "space_group": "Immm", "share_of_atoms": 0.4, "formation_energy_eV_per_atom": -1.144, "structure_is_from": "the Materials Project"}], "energy_above_that_mixture_meV_per_atom": 0}, "measured": ["Measured on Cs2O3 (I-43d): density 4.25 g/cm³ (288 to 298 K).", "Measured on Cs2O3 (I-43d): formation enthalpy -520.1 kJ/mol (298 K)."], "notes_on_the_results": {"notes": ["The crystal's relaxation began in space group I-43d with 20 atoms in the primitive cell, and didn't keep that symmetry.", "Another structure of this formula, one from the Materials Project in space group I-43d, lies 6 meV per atom above the crystal.", "The magnetic order is undecided, since the lowest states are too close to rank with confidence.", "The crystal's O₂ or O₃ groups have unpaired electrons, which r²SCAN spreads into a band. The superoxides of K, Rb and Cs are really insulators (Kováčik et al., 2012, arXiv:1206.1423), and this crystal may well be one too."]}, "run_times": {"relaxation_and_ground_state": ["The learned potential PET-MAD, first guess at the structure, which DFT may not use (20 atoms): 9 s on 4 vCPUs (Intel Xeon).", "r²SCAN single point, 4 runs (20 atoms): from 22 s (4×4×4 k-mesh, light settings) to 80 s (4×4×4 k-mesh, spin-polarised, light settings) on 4 vCPUs (Intel Xeon), summing to 2.9 min.", "r²SCAN single point, 14 runs (spin-polarised): from 20 s (20 atoms, 4×4×4 k-mesh, light settings) to 8.3 min (20 atoms, 6×6×6 k-mesh) on 16 vCPUs, summing to 26 min.", "r²SCAN relaxation, 6 runs (spin-polarised): from 20 s (20 atoms, 5×5×5 k-mesh, 5 steps) to 33 min (40 atoms, 48 k-points, 32 steps) on 16 vCPUs (Intel Xeon), summing to 42 min.", "r²SCAN single point with band energies, 2 runs (20 atoms, 6×6×6 k-mesh, spin-polarised): 3.4 min (bands at 14 k-points) and 4.7 min (bands at 260 k-points) on 16 vCPUs (Intel Xeon).", "Together these used 20 vCPU-hours."]}}